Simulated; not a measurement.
{"formula": "K2TiS3", "space_group": "C2/c", "property": "Seebeck coefficient against doping and temperature", "of": {"carriers": "electrons"}, "method": {"name": "Boltzmann equation at a constant relaxation time, on HSE06's bands with spin–orbit coupling, as our own script fitted them to its levels and r²SCAN's", "program": "The DFT code and BoltzTraP2 26.3.1", "known_error": "In our only tests with gaps over 1 eV in r²SCAN, on three oxides and TiCoSb, whose gaps reach 2.2 eV, it fell short of all 14 measured coefficients, typically by a third."}, "notes": ["BoltzTraP2 interpolated the bands from 259 k-points that symmetry leaves distinct, and misses further points near the edges by about 1 meV.", "Each mass is that of one parabolic band with as many electrons and the same conductivity or Seebeck coefficient.", "While one sign of carrier conducts, the coefficient depends on how the relaxation time changes with energy, and not on its length. The second set of values has scattering in proportion to the density of states, which in doped crystals missed measurements by more, nearly always falling short, and sometimes had the wrong sign.", "The highest power factor is sought among the dopings of 10¹⁷ to 10²¹ per cm³ that give the coefficient the carriers' own sign, and leave the Fermi level within 0.5 eV of the gap.", "Doping only moves the Fermi level in the static crystal's bands, which is crude at 10²¹ per cm³. Phonon drag and polarons are left out, and whether the crystal can be so doped or so heated isn't calculated.", "The remaining notes are on the crystal's structure and ground state.", "The gap in r²SCAN+rVV10 is typically 20 to 30% too narrow, by our tests."], "caution": "Some of these results are doubtful; see the notes after them.", "structure": {"cell": {"a": 11.555, "b": 8.312, "c": 6.493, "beta": 93.18}, "sites": [["K", "8f", 0.1576, 0.1659, 0.2234], ["Ti", "4e", 0, 0.5849, 0.25], ["S", "4e", 0, 0.8505, 0.25], ["S", "8f", 0.1398, 0.4862, 0.4999]], "relaxed_in": "r²SCAN+rVV10", "starting_structure": "a calculated one from the Materials Project"}, "values": {"net_doping_per_cm3": [1e+18, 1e+19, 1e+20, 1e+21], "seebeck_coefficient_microvolt_per_K": {"300 K": [-610, -413, -229, -59], "600 K": [-687, -489, -291, -90], "900 K": [-712, -514, -315, -108]}, "seebeck_coefficient_with_scattering_by_density_of_states_microvolt_per_K": {"300 K": [-526, -331, -161, -85], "600 K": [-665, -468, -279, -112], "900 K": [-715, -517, -321, -127]}, "seebeck_coefficient_by_axis_microvolt_per_K": {"best conducting": {"300 K": [-620, -423, -238, -61], "600 K": [-692, -494, -296, -92], "900 K": [-716, -517, -318, -109]}, "second": {"300 K": [-533, -336, -144, 21], "600 K": [-599, -400, -202, -5], "900 K": [-630, -431, -232, -28]}, "third": {"300 K": [-540, -343, -151, 21], "600 K": [-603, -405, -206, -4], "900 K": [-632, -433, -234, -24]}}, "conductivity_over_relaxation_time_1e18_per_ohm_m_s": {"300 K": [0.026, 0.26, 2.5, 22], "600 K": [0.023, 0.23, 2.3, 21], "900 K": [0.022, 0.22, 2.1, 20]}, "conductivity_over_relaxation_time_by_axis_1e18_per_ohm_m_s": {"best conducting": {"300 K": [0.069, 0.69, 6.8, 65], "600 K": [0.066, 0.66, 6.6, 62], "900 K": [0.062, 0.62, 6.2, 58]}, "second": {"300 K": [0.006, 0.058, 0.47, 0.98], "600 K": [0.0027, 0.027, 0.24, 0.84], "900 K": [0.0017, 0.017, 0.15, 0.71]}, "third": {"300 K": [0.0031, 0.031, 0.25, 0.58], "600 K": [0.0015, 0.015, 0.13, 0.49], "900 K": [0.00094, 0.0093, 0.086, 0.4]}}, "fermi_level_above_the_conduction_band_bottom_eV": {"300 K": [-0.11, -0.05, 0.02, 0.13], "600 K": [-0.29, -0.17, -0.04, 0.13], "900 K": [-0.48, -0.3, -0.11, 0.13]}, "conductivity_mass_in_electron_masses": {"300 K": [1.1, 1.1, 1.1, 1.3], "600 K": [1.2, 1.2, 1.2, 1.3], "900 K": [1.3, 1.3, 1.3, 1.4]}, "seebeck_mass_in_electron_masses": {"300 K": [2.5, 2.5, 2.6, 2.0], "600 K": [2.2, 2.2, 2.2, 1.6], "900 K": [1.8, 1.8, 1.8, 1.3]}, "highest_power_factor_over_relaxation_time_1e10_W_per_m_K2_s": {"300 K": 17, "600 K": 27, "900 K": 31}, "doping_at_that_power_factor_per_cm3": {"300 K": 3e+20, "600 K": 4e+20, "900 K": 4e+20}, "seebeck_coefficient_at_that_power_factor_microvolt_per_K": {"300 K": -148, "600 K": -180, "900 K": -186}, "gap_of_these_bands_eV": 2.12}, "ground_state": {"method": "r²SCAN+rVV10", "program": "dft", "energy_above_hull_meV_per_atom": 0, "magnetic_order": "none"}, "notes_on_the_results": {"notes": ["The bands are r²SCAN's, corrected by a fit to HSE06's own levels at 38 k-points. Near the edges the fit misses a point that is left out of it by about 2 meV, on average.", "The bands have a gap of 2.12 eV, against a gap of 1.44 eV in r²SCAN with spin–orbit coupling.", "Within 0.3 eV of their bottom, the conduction bands have minima at the zone-boundary point k = (1, 0, 0) (one valley). Here k is in the reciprocal axes of the conventional cell. Valleys with a barrier of under 15 meV between them count as one.", "The values without an axis are for grains of all orientations side by side. In so low a symmetry the axes are the conductivity's principal ones, which are found anew at each doping and temperature. It can conduct under 5% as well along the second and along the third as it does at best, so the coefficient there is of little use."]}, "run_times": {"this_property": ["r²SCAN single point, 2 runs (12 atoms): 10 s (30 k-points) and 11 s (144 k-points) on 4 vCPUs (AMD EPYC).", "r²SCAN single point with band energies (12 atoms, 30 k-points, bands at 75 k-points): 8 s on 16 vCPUs (AMD EPYC).", "r²SCAN single point with band energies (12 atoms, 30 k-points, bands at 5 k-points): 9 s on 4 vCPUs (AMD EPYC).", "r²SCAN+SOC single point with band energies, 5 runs (12 atoms, 30 k-points): from 10 s (bands at 8 k-points) to 2.0 min (bands at 98 k-points) on 16 vCPUs (Intel Xeon), summing to 3.7 min.", "Gaussian-process model of a hybrid's correction to the bands, 3 runs: 1 to 2 s each on 4 vCPUs (AMD EPYC), summing to 4 s.", "HSE06+SOC single point with band energies, 2 runs (12 atoms, 18 k-points, light settings): 53 s (bands at 12 k-points) and 2.2 min (bands at 18 k-points) on 16 vCPUs.", "BoltzTraP2, band interpolation and Boltzmann transport (12 atoms, 10 bands, 259 irreducible k-points): 4 s on 4 vCPUs (AMD EPYC).", "BoltzTraP2, band interpolation and search for valleys (12 atoms, 10 bands, 259 irreducible k-points): 3 s on 4 vCPUs (AMD EPYC).", "Together these used 1.9 vCPU-hours."]}}